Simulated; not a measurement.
{"formula": "CeCoPH", "space_group": "P4/nmm", "property": "electric field gradients and quadrupole couplings", "method": {"name": "r²SCAN", "program": "dft", "known_error": "In our tests on 74 crystals, none a known magnet or with a U, 83 quadrupole couplings lay typically 10% from the measured ones, but small ones can be far off, and in four salts with nearly degenerate d orbitals Fe's Mössbauer splittings were mostly 1.6 to 3 times too large."}, "notes": ["Spin–orbit coupling is left out, which can move the gradients at and beside Ce. In our tests it moved some heavy elements' by next to nothing, and Bi's in Bi₂Se₃ by over half.", "The gradients are those of the magnetic state, whose order, uneven filling of the orbitals or slight distortion can give a site a gradient or an asymmetry that the structure's symmetry forbids.", "Our tests had no ²H.", "The remaining notes are on the crystal's structure and ground state.", "r²SCAN leaves the 4f electron of trivalent Ce at the Fermi level, which can make an insulator a metal. A partly filled 4f shell has several states in r²SCAN, and a calculation can end in one that is up to 0.1 eV per atom above the lowest.", "r²SCAN can give a metal moments that are too large, or that the real one lacks, and can choose the wrong order."], "caution": "Some of these results are doubtful; see the notes after them.", "structure": {"origin_choice": 2, "cell": {"a": 3.875, "c": 7.614}, "sites": [["Ce", "2c", 0.25, 0.25, 0.3144], ["Co", "2a", 0.75, 0.25, 0], ["P", "2c", 0.25, 0.25, 0.8515], ["H", "2b", 0.75, 0.25, 0.5]], "relaxed_in": "r²SCAN", "starting_structure": "a calculated one from the Alexandria database"}, "values": {"sites": null}, "ground_state": {"method": "r²SCAN", "program": "dft", "energy_above_hull_meV_per_atom": 0, "magnetic_order": "ferrimagnetic", "kind_of_order_is_decided_in_this_method": false}, "notes_on_the_results": {"notes": ["The gradients are for atoms at rest. Vzz is the tensor's principal value of largest size, in 10²¹ V/m², and η its asymmetry. C_Q is the size of eQVzz/h, for ⁵⁹Co, which has spin 7/2 and Q = +420 mb (Stone, IAEA, INDC(NDS)-0833, 2021). None is given as a value, since a gradient at Co didn't settle.", "The gradient at Co didn't settle, since its Vzz of about −2.19 changes by 0.88 on a coarser mesh of k-points.", "Vzz at other sites: Ce +2.01 (with η = 0.86, so of unsure sign), P +1.22, H −0.01 to +0.01. Vzz at Ce is unsure, since the f shell may be partly filled, and this calculation can't be relied on for which of its orbitals are filled.", "At another element's site that isn't called unsure, a coarser mesh of k-points may change the gradient by up to a quarter, or by 0.04 × 10²¹ V/m² where it is small."]}, "run_times": {"this_property": ["r²SCAN single point with electric field gradients, 2 runs (8 atoms, spin-polarised): 3.1 min (1,620 k-points) and 4.3 min (3,388 k-points) on 16 vCPUs (Intel Xeon)."]}}